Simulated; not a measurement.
{"formula": "Ca2RhAu", "space_group": "P4/mmm", "property": "relaxed structure and formation energy", "method": {"name": "r²SCAN", "program": "dft", "known_error": "On alloys and other crystals with few anions or none in our tests, it missed measured formation enthalpies by 0.05 eV per atom and volumes by 1.5% on average. Its competing phases and elements may have used any of our builds. Put on one zero, their energies agreed within 0.13 meV per atom in nine of ten, but about one magnetic run in fifty ended in another state."}, "notes": ["A learned potential took the relaxation's first steps, and DFT finished it. No distortion of lower symmetry was looked for, except any that an order of spins or orbitals brings, so the crystal may be unstable against one.", "The values with spin–orbit coupling rest on a further run, with no atom moved. All the others leave it out.", "The hull is built from a list of measured and predicted phases of these elements, in the same method. Most of those were relaxed by a learned potential and then loosely by DFT, which in a few left the potential's cell as it was.", "In our tests the cohesive energies of 22 transition metals missed by 0.4 eV per atom on average, and a compound carries its elements' errors in proportion.", "The states at the Fermi level are averaged over about 0.1 eV.", "The formation energy is relative to fcc Ca, fcc Rh and fcc Au."], "values": {"formation_energy_eV_per_atom": -0.555, "energy_above_hull_meV_per_atom": 80, "cohesive_energy_eV_per_atom": 3.81, "band_gap_eV": 0.0, "states_at_fermi_level_per_eV_per_atom": 0.26, "unenhanced_sommerfeld_coefficient_mJ_per_K2_per_mol_of_atoms": 0.61, "density_g_per_cm3": 7.34, "volume_Å3_per_atom": 21.49, "magnetic_order": "none", "formation_energy_with_spin_orbit_eV_per_atom": -0.55, "band_gap_with_spin_orbit_eV": 0.0, "states_at_fermi_level_with_spin_orbit_per_eV_per_atom": 0.26, "dimensions_of_bonding": 3, "is_polar": false, "nearest_neighbours_Å": {"Ca–Au": 3.03, "Ca–Rh": 3.03}, "neighbours": {"Ca": "4 Rh at 3.03 Å, 4 Au at 3.03 Å and 6 Ca (2 at 3.43 and 4 at 3.54 Å)", "Rh": "8 Ca at 3.03 Å, 2 Rh at 3.43 Å and 4 Au at 3.54 Å", "Au": "8 Ca at 3.03 Å, 2 Au at 3.43 Å and 4 Rh at 3.54 Å"}, "lowest_mixture_of_other_formulas": [{"formula": "Ca3Au2", "space_group": "R-3", "share_of_atoms": 0.625, "formation_energy_eV_per_atom": -0.747, "structure_is_by_analogy": true}, {"formula": "CaRh2", "space_group": "P6_3/mmc", "share_of_atoms": 0.375, "formation_energy_eV_per_atom": -0.448, "structure_is_by_analogy": true}], "energy_above_that_mixture_meV_per_atom": 80}, "structure": {"cell": {"a": 5.008, "c": 3.428}, "sites": [["Ca", "2e", 0, 0.5, 0.5], ["Rh", "1a", 0, 0, 0], ["Au", "1c", 0.5, 0.5, 0]], "relaxed_in": "r²SCAN", "before_relaxation": {"source": "a calculated one from the Alexandria database", "space_group": "P4/mmm", "cell": {"a": 5.033, "c": 3.477}, "sites": [["Ca", "2e", 0, 0.5, 0.5], ["Rh", "1a", 0, 0, 0], ["Au", "1c", 0.5, 0.5, 0]]}}, "notes_on_the_results": {"notes": ["Another structure of this formula, one built by analogy with a form of Mg₂RhAu, in space group Fm-3m, lies 6 meV per atom above the crystal.", "No lower state came from starting with parallel or opposed spins.", "Its electrons could fill whole bands, but these overlap the next by at least 1.20 eV."]}, "run_times": {"relaxation_and_ground_state": ["The learned potential PET-MAD, first guess at the structure, which DFT may not use (4 atoms): 15 s on 4 vCPUs (AMD EPYC).", "r²SCAN single point, 12 runs: from 7 s (4 atoms, 350 k-points, light settings) to 31 s (8 atoms, 192 k-points, spin-polarised, light settings) on 4 vCPUs (Intel Xeon), summing to 3.1 min.", "r²SCAN relaxation (4 atoms, 432 k-points, 4 steps): 14 s on 4 vCPUs (Intel Xeon).", "r²SCAN relaxation (4 atoms, 2,420 k-points, 4 steps): 13 s on 16 vCPUs (Intel Xeon).", "r²SCAN single point with band energies (4 atoms, 504 k-points, bands at 249 k-points): 12 s on 4 vCPUs (Intel Xeon).", "r²SCAN single point with density of states (4 atoms, 1,728 k-points): 24 s on 4 vCPUs (Intel Xeon).", "r²SCAN+SOC single point with density of states (4 atoms, 1,728 k-points): 18 s on 16 vCPUs (AMD EPYC).", "Together these used 25 vCPU-minutes."]}}